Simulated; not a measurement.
{"property": "core-level binding energies and their shifts (XPS)", "surface": "Ru(0001), with a quarter layer of O in hcp hollows (2×2)", "species": "BCl3 (boron trichloride), after a reaction on the surface. It is split into BCl2 (bonded to the surface's O and Ru) and Cl (bonded to the surface's Ru). Within the adsorbate 1 B–Cl bond opened. Within the slab 2 Ru–O bonds opened.", "structure_from": "r²SCAN+rVV10 in our DFT code relaxed it, after a search with a learned potential. That search was for the whole adsorbate and met this product on the way, so other products may lie lower, and the barrier to it wasn't calculated. In that functional it lies at -2.85 eV from the clean slab and the free adsorbate.", "series": ["Core levels of the products of the adsorption of chlorinating gases on Ru(0001), with a quarter layer of O in hcp hollows (2×2), changing the gas", "Core levels of the products of the adsorption of compounds of B on Ru(0001), with a quarter layer of O in hcp hollows (2×2), changing the ligands", "Core levels of the products of the adsorption of the compounds MCl3 on Ru(0001), with a quarter layer of O in hcp hollows (2×2), changing the central atom M", "Core levels of the products of the adsorption of BCl3 on metals with adsorbed O, changing the metal, with its usual cover of O", "Core levels of the products of the adsorption of BCl3 on the metals, nitrides and oxides that meet in selective deposition, changing the surface", "Core levels of the products of the adsorption of BCl3 on Ru(0001), changing how the surface is ended"], "slab": "The slab was cut from the bulk crystal, with 4 atomic layers. The lowest 2 are held at the bulk's places. Here its cell has 64 Ru, 4 O, B and 3 Cl in all, on 1.01 nm², which makes 0.99 of the added species per nm².", "definition": "A binding energy is the energy that takes one electron out of that atom's core shell, with the other electrons relaxed and the nuclei held, as in the main line of an X-ray photoelectron spectrum (XPS). It counts from the Fermi level. For a shift from a gas, the clean face's work function is added. A shift is this line less the other, so that a positive one is a higher binding energy. Its initial-state part is the change in the depth of the shell's Kohn–Sham level without a hole, and its final-state part is the rest, which is negative where the hole is better screened. Satellites, multiplets and vibrations are left out.", "method": "Plane-wave PAW DFT in VASP 6.6.1, in r²SCAN, RPBE and PBEsol, all on that one structure, with a cutoff of 450 eV, real-space projectors, Gaussian smearing of 0.15 eV, a shifted 3×3 mesh, and the Coulomb kernel cut off across the vacuum. The PAW files are Ru, O, B and Cl_GW. Each energy is the difference of two self-consistent total energies, with and without the hole (ΔSCF). The hole is spherical and has no spin, and the rest of the core is frozen. The runs have no spin. The electron goes to the Fermi level. Our own classical correction, for a charge and its mirror image with the calculated dipole, takes out the repulsion of the hole's periodic images. Charges are Bader's, from critic2, and count the hole's own. They're only a rough guide to a shift, since a hole makes its atom's basin swell, and the border between two atoms of one element moves easily. So a species' gain of Bader electrons overstates what the hole draws from the slab, most of all where its atom is bonded to the surface. A bond here is a distance within about 0.4 Å of the sum of two covalent radii.", "scale": "The calculation gives only differences, so each functional is made to match one measured line of each element, which no shift depends on: B 1s at 199.98 eV in BCl3 gas (as given by Beach, 1985); Cl 2p3/2 at 207.39 eV in HCl gas (as given by Beach, 1985); Ru 3d5/2 at 280 eV from the Fermi level in ruthenium (as given by the X-Ray Data Booklet); O 1s at 539.9 eV in H2O gas (as given by Ozaki et al., 2016).", "known_errors": "Our lab check was on faces of metals, clean and with atoms or small molecules. r²SCAN missed 19 measured shifts of the substrate's own top atoms by 0.07 eV on average, or 20% of their mean size (RPBE by 0.06 eV and PBEsol by 0.06 eV), and by 0.1 at most, and had the right sign in 15 of the 15 of 0.2 eV or more. It missed 34 binding energies by 0.20 eV on average, or 0.05% (RPBE by 0.26 eV and PBEsol by 0.27 eV), and by 0.7 at most. In a change of those from one species or surface to another it missed by 0.29 eV, or 23% of the changes' mean size. That met our own marks. It had no case like this one, with such a species on this sort of substrate, so these values' errors may be larger. On the molecules by which we chose the PAW files, r²SCAN's shifts differed on average from those of all-electron PySCF, whose whole core relaxes, by 0.10 eV for B (3%; 5 molecules; 0.12 eV in the final-state part alone), 0.09 eV for Cl (3%; 7 molecules; 0.03 eV in the final-state part alone), 0.34 eV for Ru (5%; 3 molecules; 0.07 eV in the final-state part alone) and 0.03 eV for O (2%; 8 molecules; 0.05 eV in the final-state part alone). In tests on Al, Cu or Ru, a line moved by 0.02 eV on average and 0.07 at most with the holes twice as far apart, at the same coverage (6 holes, in PBEsol); by 0.01 eV on average and 0.02 at most with a finer k-mesh (6 holes, in PBEsol); by 0.04 eV on average and 0.14 at most with a cutoff of 600 eV and exact projectors (6 holes, in r²SCAN). At the top of a tall species the holes' distance moved one by 0.11 eV. No thicker slab of a metal was tested. No shift of a surface species from a free molecule was checked against measurements, and such a one also has the error of the face's vacuum level. The lines are for this coverage, and include the field of the species in the other cells. In three PBEsol tests outside metals, a quarter of the coverage moved a line by 0.14 to 0.37 eV, or 14 to 27% of the species' change to the vacuum level. A line also depends on its structure: bonds 0.02 Å shorter moved one molecule's Hf 4f by 0.22 eV.", "substrate": {"about": "Its own lines are of a hole in a supercell of 96 atoms of the bulk crystal, at the slab's calculated lattice. The scales' crystals have lattices of their own, so even a pure metal's line can differ a little from the one that sets its scale.", "binding_energy_eV": {"Ru 3d5/2": {"r²SCAN": 279.99, "RPBE": 280.0, "PBEsol": 279.99}}, "clean_face's_work_function_eV": {"r²SCAN": 5.21, "RPBE": 5.02, "PBEsol": 5.3}, "work_function_with_the_species_in_r²SCAN_eV": 5.37}, "lines": [{"line": "B 1s", "atom": "B1", "which_is": "B in BCl2, bonded to 2 Cl, and to O of the surface", "atoms_like_it_with_itself": 1, "bond_lengths_ang": {"Cl": [1.75, 1.87], "surface O": [1.29]}, "height_over_the_clean_face's_outermost_heavy_atom_ang": 1.8, "binding_energy_eV": {"r²SCAN": 191.42, "RPBE": 191.52, "PBEsol": 191.43}, "shifts": [{"from": "free BCl3's B bonded to 3 Cl", "eV": {"r²SCAN": -3.35, "RPBE": -3.44, "PBEsol": -3.25}, "initial-state_part_in_r²SCAN_eV": -1.02, "final-state_part_in_r²SCAN_eV": -2.33}], "in_r²SCAN": {"bader_charge_without_and_with_the_hole_e": [2.14, 1.14], "species'_gain_of_bader_electrons_with_the_hole": 1.01, "correction_for_the_hole's_images_already_included_eV": -0.04}}, {"line": "Cl 2p3/2", "atom": "Cl2", "which_is": "Cl, bonded to 3 Ru of the surface", "atoms_like_it_with_itself": 1, "bond_lengths_ang": {"surface Ru": [2.46, 2.49, 2.5]}, "height_over_the_clean_face's_outermost_heavy_atom_ang": 0.7, "binding_energy_eV": {"r²SCAN": 198.77, "RPBE": 198.84, "PBEsol": 198.9}, "shifts": [{"from": "free BCl3's Cl bonded to B", "eV": {"r²SCAN": -2.9, "RPBE": -2.92, "PBEsol": -2.66}, "initial-state_part_in_r²SCAN_eV": 0.66, "final-state_part_in_r²SCAN_eV": -3.56}], "in_r²SCAN": {"bader_charge_without_and_with_the_hole_e": [-0.45, -0.01], "species'_gain_of_bader_electrons_with_the_hole": 0.59, "correction_for_the_hole's_images_already_included_eV": -0.01}}, {"line": "Cl 2p3/2", "atom": "Cl3", "which_is": "Cl in BCl2, bonded to B, and to Ru of the surface", "atoms_like_it_with_itself": 1, "bond_lengths_ang": {"B": [1.87], "surface Ru": [2.47]}, "height_over_the_clean_face's_outermost_heavy_atom_ang": 1.3, "binding_energy_eV": {"r²SCAN": 199.52, "RPBE": 199.53, "PBEsol": 199.51}, "shifts": [{"from": "free BCl3's Cl bonded to B", "eV": {"r²SCAN": -2.15, "RPBE": -2.23, "PBEsol": -2.05}, "initial-state_part_in_r²SCAN_eV": 0.61, "final-state_part_in_r²SCAN_eV": -2.76}], "in_r²SCAN": {"bader_charge_without_and_with_the_hole_e": [-0.62, -0.05], "species'_gain_of_bader_electrons_with_the_hole": 0.47, "correction_for_the_hole's_images_already_included_eV": -0.05}}, {"line": "Cl 2p3/2", "atom": "Cl4", "which_is": "Cl in BCl2, bonded to B", "atoms_like_it_with_itself": 1, "bond_lengths_ang": {"B": [1.75]}, "height_over_the_clean_face's_outermost_heavy_atom_ang": 3.5, "binding_energy_eV": {"r²SCAN": 199.62, "RPBE": 199.65, "PBEsol": 199.58}, "shifts": [{"from": "free BCl3's Cl bonded to B", "eV": {"r²SCAN": -2.05, "RPBE": -2.11, "PBEsol": -1.98}, "initial-state_part_in_r²SCAN_eV": -0.34, "final-state_part_in_r²SCAN_eV": -1.71}], "in_r²SCAN": {"bader_charge_without_and_with_the_hole_e": [-0.7, -0.01], "species'_gain_of_bader_electrons_with_the_hole": 0.5, "correction_for_the_hole's_images_already_included_eV": -0.29}}, {"line": "Ru 3d5/2", "atom": "Ru5", "which_is": "surface Ru bonded to 9 Ru, and to Cl of the species", "atoms_like_it_with_itself": 4, "bond_lengths_ang": {"Ru": "2.57 to 2.73", "species Cl": [2.47]}, "height_over_the_clean_face's_outermost_heavy_atom_ang": -1.2, "binding_energy_eV": {"r²SCAN": 279.68, "RPBE": 279.7, "PBEsol": 279.73}, "shifts": [{"from": "the substrate's own line", "eV": {"r²SCAN": -0.32, "RPBE": -0.29, "PBEsol": -0.26}, "initial-state_part_in_r²SCAN_eV": -0.29, "final-state_part_in_r²SCAN_eV": -0.03}], "in_r²SCAN": {"bader_charge_without_and_with_the_hole_e": [0.1, -0.2], "range_of_the_like_atoms'_initial-state_shifts_from_this_one_eV": [0.0, 0.15], "correction_for_the_hole's_images_already_included_eV": 0.0}}, {"line": "O 1s", "atom": "O6", "which_is": "surface O bonded to Ru, and to B of the species", "atoms_like_it_with_itself": 1, "bond_lengths_ang": {"Ru": [2.04], "species B": [1.29]}, "height_over_the_clean_face's_outermost_heavy_atom_ang": 0.9, "binding_energy_eV": {"r²SCAN": 530.43, "RPBE": 530.46, "PBEsol": 530.59}, "in_r²SCAN": {"bader_charge_without_and_with_the_hole_e": [-1.39, -0.86], "correction_for_the_hole's_images_already_included_eV": -0.05}}], "agreement_of_the_functionals": {"shifts_whose_sign_they_agree_on": 5, "shifts_whose_sign_they_disagree_on": 0, "their_mean_span": "0.16 eV, or 8% of the shifts' mean size"}, "clean_face's_top_atoms'_binding_energies_in_r²SCAN_eV": ["O bonded to 3 Ru, 0.0 Å deep: 530.12", "Ru bonded to O and 9 Ru, 1.1 Å deep: 280.10", "Ru bonded to 9 Ru, 1.2 Å deep: 279.49", "Ru bonded to 12 Ru, 3.2 Å deep: 280.20"], "structure": {"about": "In Å, with z along the outward normal. The atoms with lines are numbered, and the rest of the species and the slab's nearest atoms follow.", "cell_ang": [[10.788, 0.0, 0.0], [-5.394, 9.343, 0.0], [0.0, 0.0, 21.0]], "atoms": ["B1 0.00 0.00 0.00", "Cl2 3.14 0.86 -1.03", "Cl3 -0.88 1.58 -0.48", "Cl4 0.18 -0.17 1.73", "Ru5 -0.92 1.61 -2.95", "O6 0.40 -0.83 -0.91", "Ru 0.38 -0.74 -2.95", "Ru 4.42 1.60 -3.00", "Ru 1.79 1.66 -2.97", "Ru 3.15 -0.72 -2.96", "Ru 0.42 2.41 -5.00", "Ru -0.94 0.05 -5.00", "Ru -2.30 2.40 -4.98", "Ru 0.50 3.93 -2.91", "Ru -2.23 -0.77 -2.93", "Ru -3.64 1.71 -2.90", "Ru -2.37 3.92 -2.90", "Ru -0.96 -2.98 -2.93", "Ru 1.76 -3.02 -2.99", "O -3.63 0.06 -1.78", "O -0.94 4.73 -1.78"]}, "run_times": ["the ground state of a slab in VASP, in PBEsol and then RPBE and then r²SCAN (72 atoms): 2,712 s on 16 vCPUs (Intel Xeon).", "a core hole of a slab in VASP, in PBEsol and then RPBE and then r²SCAN, 6 runs (72 atoms): 1,124 to 2,054 s each on 16 vCPUs (AMD EPYC, Intel Xeon)."]}